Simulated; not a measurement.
{"formula": "Sr2CeHfO6", "space_group": "P2_1/c", "property": "effective masses", "method": {"name": "r²SCAN without spin–orbit coupling or phonons, as the bare bands' conductivity masses, averaged over each edge's carriers at 300 K", "program": "The DFT code and BoltzTraP2 26.3.1"}, "notes": ["A carrier's mass is the harmonic mean over directions.", "The distance to the next band is the least at one k-point, among the states within 0.1 eV of the edge.", "Values are capped at 50 mₑ. A heavier mass is only rough, and the interpolation's noise can make it far too light.", "Coordinates of k are in the reciprocal axes of the conventional cell.", "The remaining notes are on the crystal's structure and ground state.", "The gap in r²SCAN is typically 20 to 30% too narrow, by our tests."], "caution": "Some of these results are doubtful; see the notes after them.", "structure": {"cell": {"a": 5.889, "b": 5.995, "c": 10.226, "beta": 124.97}, "sites": [["Sr", "4e", 0.2603, 0.0412, 0.7497], ["Ce", "2a", 0, 0, 0], ["Hf", "2d", 0.5, 0, 0.5], ["O", "4e", 0.1681, 0.0312, 0.2597], ["O", "4e", 0.2642, 0.6993, 0.0476], ["O", "4e", 0.3536, 0.2163, 0.0503]], "relaxed_in": "r²SCAN", "starting_structure": "a calculated one from the Alexandria database"}, "values": {"electron_mass_mₑ": "over 50", "electron_masses_by_direction_mₑ": {"at 7° from [10−1]": "over 50", "along b": "over 50", "at 26° from the normal to the bc plane": "over 50"}, "electron_density_of_states_mass_mₑ": 50, "effective_density_of_conduction_states_at_300_K_per_cm3": 8.7e+21, "conduction_bottom_at": "zone-boundary point k = (0.5, 0, 0)", "distance_to_the_next_conduction_band_eV": 0.0, "hole_mass_mₑ": 4.4, "hole_masses_by_direction_mₑ": {"at 5° from the normal to the ab plane": 3.4, "at 5° from a": 4.9, "along b": 5.2}, "hole_density_of_states_mass_mₑ": 15, "effective_density_of_valence_states_at_300_K_per_cm3": 1.5e+21, "valence_top_at": "near k = (0.46, 0.02, −0.61)", "distance_to_the_next_valence_band_eV": 0.0}, "ground_state": {"method": "r²SCAN", "program": "dft", "energy_above_hull_meV_per_atom": 27, "magnetic_order": "none"}, "notes_on_the_results": {"notes": ["The conduction band comes within 0.02 eV of its bottom at a point near k = (0.46, 0.02, −0.61) too.", "Electrons, whose edge lies at the zone-boundary point k = (0.5, 0, 0): 700 mₑ at 7° from [10−1], 2100 along b and 2200 at 26° from the normal to the bc plane, with a harmonic mean of 1300. Their band comes within 0.02 eV of that edge at a point near k = (0.46, 0.02, −0.61), where the gap counts as direct. Their density-of-states mass, with all bands and valleys, is 49.5 mₑ. At the edge's own wavevector, the next band lies 0.01 eV higher. Among the states within 0.1 eV of the edge, that vertical distance falls to zero.", "The conduction band may be cerium's 4f, which r²SCAN misplaces.", "A check of the slopes at some points suggests that the interpolation makes the holes about 10% too heavy."], "on_the_method": {"known_error": "We have no test on bands as narrow as its electrons' and holes', whose masses depend strongly on the functional, and whose real carriers often hop as small polarons."}}, "run_times": {"this_property": ["r²SCAN single point with band energies, 6 runs (20 atoms, 36 k-points): from 17 s (bands at 63 k-points) to 65 s (bands at 320 k-points) on 16 vCPUs (Intel Xeon), summing to 3.7 min.", "r²SCAN single point with band energies (20 atoms, 36 k-points, bands at 1 k-point): 18 s on 4 vCPUs (Intel Xeon).", "BoltzTraP2, band interpolation and Boltzmann transport (20 atoms, 19 bands, 753 irreducible k-points): 41 s on 4 vCPUs (AMD EPYC).", "Together these used 63 vCPU-minutes."]}}